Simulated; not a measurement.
{"formula": "Li6HfZr2N6", "space_group": "P-31m", "property": "refractive index and optical absorption", "method": {"name": "r²SCAN by independent particles, moved to HSE06's gap, without excitons, local fields, phonons or spin–orbit coupling", "program": "dft", "known_error": "In our tests on 54 crystals with direct gaps over 1.2 eV, it missed the refractive index measured below the gap by 3% on average, while Abbe numbers were about a quarter too high, and absorption near the edge was often only half the measured."}, "notes": ["The onsets share the error of HSE06's gap. In our tests on 150 semiconductors to which it gave 1 to 4 eV, HSE06 missed the measured gap by 0.3 eV on average, and was up to about 1 eV too narrow in ionic ones.", "Coordinates of k are in the reciprocal axes of the conventional cell.", "The remaining notes are on the crystal's structure and ground state.", "The gap in r²SCAN is typically 20 to 30% too narrow, by our tests."], "values": {"refractive_index_at_long_wavelengths": 2.52, "electronic_permittivity": 6.34, "refractive_index_at_589_nm": 2.67, "refractive_index_at_589_nm_by_polarisation": {"across c": 2.77, "along c": 2.44}, "birefringence_at_long_wavelengths": 0.271, "birefringence_at_589_nm": 0.336, "abbe_number": 13, "onset_of_direct_absorption_at_1_per_μm_eV": 3.58, "onset_above_band_gap_eV": 0.77, "onset_of_direct_absorption_at_10_per_μm_eV": 3.69, "direct_absorption_at_589_nm_per_μm": 0, "efficiency_of_an_ideal_solar_cell_0.5_μm_thick_by_direct_absorption_percent": 0.7}, "structure": {"cell": {"a": 5.659, "c": 5.426}, "sites": [["Li", "6k", 0.3331, 0, 0.384], ["Hf", "1a", 0, 0, 0], ["Zr", "2c", "1/3", "2/3", 0], ["N", "6k", 0.3312, 0, 0.7774]], "relaxed_in": "r²SCAN", "starting_structure": "a calculated one, made by putting other elements into a structure from the Materials Project or the Crystallography Open Database and relaxing it with the learned potential PET-OMat"}, "ground_state": {"method": "r²SCAN", "program": "dft", "energy_above_hull_meV_per_atom": 1, "magnetic_order": "none"}, "notes_on_the_results": {"notes": ["Every transition is moved up by 0.70 eV, which makes the least direct gap 3.44 eV, as in HSE06. The band gap in HSE06 is 2.81 eV, and without phonons nothing is absorbed between the two.", "The transition across r²SCAN's least direct gap, at a point near k = (0.46, 0, 0), is forbidden or nearly so: its Kane energy 2|p|²/m is under 0.01 eV. The first transition at that point whose mean Kane energy is 1 eV or more lies 0.77 eV higher.", "The polarisations' onsets lie close together: their spread, from where one reaches 1 per μm to where all do, is 0.07 eV.", "Up to 10 eV, the mean ε₂, smoothed by 0.1 eV, has peaks of 14 at 4.4 eV, 4.7 at 6.6 eV and 7.5 at 7.7 eV.", "Sunlight (AM1.5G) offers 3.0 mA/cm² above the band gap of 2.81 eV, of which a film 500 nm thick on a mirror, with no reflection at its front, absorbs 0.3 by direct transitions. With only the radiative loss of a perfect absorber with that gap, a film's efficiency would be 0.7%. With so indirect a gap a real film also absorbs with a phonon's help, as silicon does, and could be far more efficient."]}, "run_times": {"this_property": ["HSE06 single point with band energies (15 atoms, 80 k-points, bands at 3 k-points): 16 s on 16 vCPUs (Intel Xeon 6975P-C).", "r²SCAN single point with independent-particle optics (15 atoms, 5×5×5 k-mesh, 102 bands, k·p interpolation between the k-points): 61 s on 4 vCPUs (AMD EPYC).", "r²SCAN single point with independent-particle optics (15 atoms, 5×5×5 k-mesh, 1 k-point for the optics, 37 empty bands): 14 s on 4 vCPUs (AMD EPYC).", "Together these used 9.3 vCPU-minutes."]}}